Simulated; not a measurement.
{"formula": "Ti4BBi2", "space_group": "I4/m", "property": "relaxed structure and formation energy", "method": {"name": "r²SCAN", "program": "dft", "known_error": "On compounds other than oxides and halides in our tests, it missed measured formation enthalpies by 0.06 eV per atom and volumes by 1.6% on average. Its competing phases and elements may have used any of our builds. Put on one zero, their energies agreed within 0.13 meV per atom in nine of ten, but about one magnetic run in fifty ended in another state."}, "notes": ["A learned potential took the relaxation's first steps, and DFT finished it. No distortion of lower symmetry was looked for, except any that an order of spins or orbitals brings, so the crystal may be unstable against one.", "The values with spin–orbit coupling rest on a further run, with no atom moved and the spins started along c. All the others leave it out. In our tests on four compounds of Pb, formation energies lay 0.12 eV per atom below measured enthalpies on average without the coupling, and 0.03 below with it.", "The hull is built from a list of measured and predicted phases of these elements, in the same method. Most of those were relaxed by a learned potential and then loosely by DFT, which in a few left the potential's cell as it was.", "In our tests the cohesive energies of 22 transition metals missed by 0.4 eV per atom on average, and a compound carries its elements' errors in proportion.", "Without spin–orbit coupling, which lowers free atoms of Tl, Pb, Bi and Po, the cohesive energy is too high.", "The states at the Fermi level are averaged over about 0.1 eV.", "A label such as Ti1 counts that element's sites, in the structure's order.", "The formation energy is relative to ω-Ti (lower in r²SCAN than its usual form), α-rhombohedral B and rhombohedral Bi.", "r²SCAN can give a metal moments that are too large, or that the real one lacks, and can choose the wrong order."], "caution": "Some of these results are doubtful; see the notes after them.", "values": {"formation_energy_eV_per_atom": -0.44, "energy_above_hull_meV_per_atom": 0, "cohesive_energy_eV_per_atom": 4.65, "band_gap_eV": 0.0, "states_at_fermi_level_per_eV_per_atom": 0.54, "unenhanced_sommerfeld_coefficient_mJ_per_K2_per_mol_of_atoms": 1.26, "density_g_per_cm3": 7.94, "volume_Å3_per_atom": 18.52, "magnetic_order": "antiferromagnetic", "kind_of_order_is_decided_in_this_method": true, "net_moment_μB_per_formula_unit": 0.0, "formation_energy_with_spin_orbit_eV_per_atom": -0.416, "band_gap_with_spin_orbit_eV": 0.0, "states_at_fermi_level_with_spin_orbit_per_eV_per_atom": 0.55, "dimensions_of_bonding": 3, "is_polar": false, "nearest_neighbours_Å": {"B–B": 1.82, "Ti–B": 2.31, "Ti–Bi": 2.84}, "neighbours": {"Ti1": "2 B at 2.47 Å (76° apart), 6 Ti (2 at 2.75, 2 at 2.86 and 2 at 2.92 Å) and 4 Bi (1 at 2.88, 1 at 3.00 and 2 at 3.17 Å)", "Ti2": "2 B at 2.31 Å (46° apart), 4 Bi (1 at 2.84, 1 at 2.94 and 2 at 3.06 Å) and 6 Ti (2 at 2.86, 2 at 2.92 and 2 at 3.00 Å)", "B": "1 B at 1.82 Å and 8 Ti (4 at 2.31 and 4 at 2.47 Å)", "Bi": "8 Ti at 2.84 to 3.17 Å"}, "shortest_distances_of_other_pairs_Å": {"Bi–Bi": 3.82}, "lowest_mixture_of_other_formulas": [{"formula": "Ti2Bi", "space_group": "I4/mmm", "share_of_atoms": 0.429, "formation_energy_eV_per_atom": -0.248, "structure_is_from": "the Materials Project"}, {"formula": "Ti5Bi4", "space_group": "I4/m", "share_of_atoms": 0.321, "formation_energy_eV_per_atom": -0.259, "structure_is_from": "Alexandria"}, {"formula": "Ti3B4", "space_group": "Immm", "share_of_atoms": 0.25, "formation_energy_eV_per_atom": -0.993, "structure_is_from": "the Materials Project"}], "energy_above_that_mixture_meV_per_atom": -2}, "structure": {"cell": {"a": 10.328, "c": 4.862}, "sites": [["Ti", "8h", 0.0691, 0.1753, 0], ["Ti", "8h", 0.3095, 0.4237, 0], ["B", "4e", 0, 0, 0.3128], ["Bi", "8h", 0.1427, 0.6427, 0]], "relaxed_in": "r²SCAN", "before_relaxation": {"source": "a guess, made by putting other elements into another crystal's structure, and relaxing or resizing it with learned potentials", "space_group": "I4/m", "cell": {"a": 10.305, "c": 4.832}, "sites": [["Ti", "8h", 0.071, 0.1771, 0], ["Ti", "8h", 0.3097, 0.4212, 0], ["B", "4e", 0, 0, 0.3081], ["Bi", "8h", 0.1405, 0.6403, 0]]}}, "notes_on_the_results": {"notes": ["Learned potentials relaxed some other structures of this formula and put them higher, and DFT didn't calculate them, so one may still be lower. The nearest is in space group I4/mcm, and is estimated to lie about 10 meV per atom higher.", "The relaxed crystal is itself among the listed phases, one built by analogy with a form of Ti₄BeBi₂."]}, "run_times": {"relaxation_and_ground_state": ["The learned potential PET-MAD, first guess at the structure, which DFT may not use (14 atoms): 13 s on 4 vCPUs (AMD EPYC).", "r²SCAN single point, 2 runs (14 atoms): 10 s (160 k-points, light settings) and 19 s (45 k-points, spin-polarised) on 4 vCPUs (AMD EPYC).", "r²SCAN single point, 15 runs: from 10 s (14 atoms, 160 k-points, spin-polarised, light settings) to 59 s (14 atoms, 375 k-points, spin-polarised) on 16 vCPUs, summing to 6.5 min.", "r²SCAN relaxation, 4 runs (14 atoms, 160 k-points): from 15 s (6 steps) to 61 s (spin-polarised, 6 steps) on 16 vCPUs (AMD EPYC), summing to 2.0 min.", "r²SCAN single point, 2 runs (28 atoms, 96 k-points, spin-polarised, light settings): 3.7 to 4.4 min each on 16 vCPUs (AMD EPYC).", "r²SCAN single point with band energies (14 atoms, 375 k-points, bands at 276 k-points, spin-polarised): 2.1 min on 16 vCPUs (AMD EPYC).", "r²SCAN single point with density of states (14 atoms, 81 k-points, 648-point k-mesh for the density of states, spin-polarised): 44 s on 16 vCPUs (AMD EPYC).", "r²SCAN+SOC single point with density of states (14 atoms, 81 k-points, 648-point k-mesh for the density of states): 2.8 min on 16 vCPUs (AMD EPYC).", "Together these used 6.0 vCPU-hours."]}}